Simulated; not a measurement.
{"step": "TaCl* → Ta* + Cl*", "face": "ε-TaN(10-11)", "about": "Part of a network of reactions for the thermal atomic layer deposition of TaN on itself. The slab was cut from the crystal at rev-vdW-DF2's lattice (a = 5.210, c = 2.913 Å), and is 9.2 Å thick, with its lowest 58% of atoms held and N outermost. In rev-vdW-DF2 it had the lowest surface energy of 12 endings with the film's own formula, of 4 low-index faces that aren't polar, each in its smallest cell. In rev-vdW-DF2's tests of this slab with Cl, CO and an adatom, a finer k-mesh than the energies' moved an energy of adsorption by up to 0.02 eV (0.7%), a wider cell (where the site was the same) by 0.006 eV (0.3%), and more held layers by 0.03 eV (1.1%), where the percentages are of those energies' mean size. Vibrations are taken on a rigid slab, so by the reduced mass the stretch of a bond to one of its N, other than H's, can be a quarter or more too low. The film is taken to be this form of the crystal, though it may grow in another, or be amorphous.", "method": "Plane-wave PAW DFT in our DFT code. rev-vdW-DF2 made the structures and vibrations, from starts that learned potentials proposed, and r²SCAN+rVV10, optB88-vdW and RPBE are single points on those structures. optB88-vdW is close kin to rev-vdW-DF2, so their agreement shows little, and RPBE has no dispersion, so it binds large fragments too weakly. A star marks what is adsorbed. Each fragment is alone in its cell on a clean face, where a film that grows is crowded and rough. Energies are electronic, with no zero-point energy unless they say so. The slab is Ta48N48, with its lowest 56 atoms held, in a cell of 1.12 nm² by 25 Å, with a dipole correction. Its k-mesh is 2×2 shifted for structures and 3×3 shifted for energies, which are extrapolated from a Gaussian smearing of 0.2 eV. Each energy had a search for lower electronic states. rev-vdW-DF2's also tested for a magnet, and the other methods have spin only where it found one. Wavenumbers are with the slab held still, so by the reduced mass the stretch of a bond to one of its atoms is too low, by up to about half where that atom is much the lighter. Reactants and products are each at their lowest found, and apart, from runs that aren't among those timed here. Atoms count as bonded within 1.22 times the sum of their covalent radii plus 0.1 Å, and hollows of different stacking aren't told apart.", "search": "The learned potential PET-MAD began 18 scans and 40 guesses with the bonds half made, and refined the lowest, which it also tried at 24 other places. Another learned potential climbed from 32 copies of the lowest tops. DFT tried 4 of the lowest paths, and a lower one may exist. Moves between sites and conformers are taken to be faster than the step. One calculator jumped between all these structures, which is the likely cause of any warning on its trajectory's energy.", "known_errors": ["Against 15 barriers of small molecules on Ru, Rh, Ir and NiAl, derived from measurements (three are those of functionals that match molecular beams, one of them RPBE), the mean absolute error was 0.41 eV (46% of the mean size) in rev-vdW-DF2, 0.50 (55%) in r²SCAN+rVV10, 0.35 (39%) in optB88-vdW and 0.16 (18%) in RPBE. On average rev-vdW-DF2 put the 7 from the gas 0.56 eV (77%) too low, the 5 splittings on the surface 0.29 eV (31%) too low and the 3 recombinations 0.28 eV (22%) too high. In rev-vdW-DF2, 29 differences between them of over 0.2 eV (0.87 on average) were 58% off, and 86% had the right sign. So rev-vdW-DF2 missed our pass mark (0.2 eV and 25%, with differences under 50% off and 85% right in sign). RPBE met it. Trends between faces are barely tested. No measured case had a halogen, a precursor or a large ligand, or was on Mo or a silicide.", "In all 26 whole reactions that were checked against tabulated enthalpies (of metal halides, carbonyls and RuO₄), all four methods put the way from the gaseous precursor to the film too far uphill, by a mean 1.6 to 1.9 eV a molecule (47% to 57% of the mean size). Their spread doesn't show this error, and how it's shared among the steps is unknown.", "A random 162 steps were searched again on PET-MAD alone, about three times as hard and from another seed. In rev-vdW-DF2 its top was over 0.1 eV lower (about 14% of a typical barrier) in 24, and that much higher in 11. Only 10 of the lower ones were converged saddles that lead to the products, and those were at most 0.5 eV lower.", "As a test of the program alone, VASP made r²SCAN+rVV10 single points on the same structures for 1099 steps of smaller fragments without spin. Its barriers differed from our DFT code's by a mean 0.004 eV (0.6% of their mean size), and by at most 0.03."], "outcome": "The top is a saddle that was converged on DFT's forces, with a negative curvature along its mode. DFT relaxations from its two sides gave the structures before and after it. Those could stop at 0.05 eV/Å, so either may be a shelf and no true minimum.", "top_above_the_reactants_eV": {"rev-vdW-DF2": 0.74, "r²SCAN+rVV10": 0.79, "optB88-vdW": 0.73, "RPBE": 0.92, "range": "0.19 eV, 24% of their mean size (0.06 eV without RPBE)"}, "reaction_energy_eV": {"rev-vdW-DF2": 0.49, "r²SCAN+rVV10": 0.55, "optB88-vdW": 0.49, "RPBE": 0.77, "range": "0.28 eV, 49% of their mean size (0.06 eV without RPBE)", "signs": "agree"}, "rates": {"about": "By transition-state theory, at kT/h over the highest in free energy of the top and the two sides, with no tunnelling, diffusion or count of equivalent paths. Where two fragments meet, a constant is per site, and is to be multiplied by both coverages. The adsorbate's atoms vibrate harmonically on a rigid slab, with imaginary modes and those under 50 cm⁻¹ raised to that, which understates the entropy of what is loosely bound.", "°C": [200, 300, 400], "forward": {"rev-vdW-DF2_zero_point_change_to_the_top_eV": -0.01, "rev-vdW-DF2_prefactor_over_the_top_at_300_°C_per_s": "1.6e+12", "log10_rate_constant_per_s": {"rev-vdW-DF2": [4.4, 5.8, 6.8], "r²SCAN+rVV10": [3.9, 5.3, 6.4], "optB88-vdW": [4.6, 5.9, 6.9], "RPBE": [2.5, 4.2, 5.4], "range": [2.1, 1.7, 1.5], "range_without_RPBE": [0.7, 0.6, 0.5]}}, "backward": {"rev-vdW-DF2_zero_point_change_to_the_top_eV": -0.01, "rev-vdW-DF2_prefactor_over_the_top_at_300_°C_per_s": "3.5e+12", "log10_rate_constant_per_s": {"rev-vdW-DF2": [10.0, 10.5, 10.8], "r²SCAN+rVV10": [10.1, 10.5, 10.8], "optB88-vdW": [10.1, 10.5, 10.8], "RPBE": [11.0, 11.3, 11.5], "range": [1.0, 0.8, 0.7], "range_without_RPBE": [0.1, 0.0, 0.0]}}}, "in_rev-vdW-DF2": {"apart": {"TaCl*": "Ta to 2 N and 4 Ta", "Ta*": "Ta to 2 N and 4 Ta", "Cl*": "Cl to 2 Ta"}, "along_the_path": {"before": {"eV_against_the_top_on_the_structures_mesh": -0.74, "parting_Ta1–Cl2_Å": 2.31, "bonded": "Ta to 2 N and 4 Ta"}, "top": {"eV_against_the_top_on_the_structures_mesh": 0.0, "parting_Ta1–Cl2_Å": 3.13, "bonded": "Ta to 2 N and 4 Ta; Cl to 1 Ta"}, "after": {"eV_against_the_top_on_the_structures_mesh": -0.18, "parting_Ta1–Cl2_Å": 4.19, "bonded": "Ta to 2 N and 4 Ta; Cl to 1 Ta"}}, "at_the_top": {"bonds_to_the_slab_Å": {"Ta1–N(s)": [2.01, 2.01], "Ta1–Ta(s)": [2.66, 3.02, 3.06, 3.3], "Cl2–Ta(s)": [2.48]}, "bader_charge_e": 0.31, "bader_charges_e": {"Ta1": 0.99, "Cl2": -0.68}, "work_function_eV": {"clean": 4.28, "with_it": 4.2}, "d_band_centre_of_the_bonded_atoms_when_clean_eV": 0.92, "largest_move_of_a_slab_atom_Å": 0.26, "wavenumbers_cm-1": "78i 74 77 127 198 246", "structure_Å": "Ta1 0.00 0.00 0.89; Cl2 -2.67 1.37 1.78; Ta(s) -1.41 -0.15 -1.36; Ta(s) 0.52 2.44 -0.88; Ta(s) 0.54 -2.75 -0.85; N(s) 0.62 0.40 -0.98; Ta(s) 2.69 -0.20 -0.47; N(s) -0.95 -1.63 0.20; Ta(s) -2.56 2.44 -0.45"}}, "run_times": ["a search for a fragment's poses with the learned potential PET-MAD (98 atoms): 150 s on 16 vCPUs (AMD EPYC).", "a search for a step's saddles with the learned potential PET-MAD (98 atoms): 462 s on 16 vCPUs (AMD EPYC).", "rev-vdW-DF2 search for a saddle and its ends in our DFT code, with the learned potential PET-MAD choosing the steps, 2 runs (98 atoms): 2,099 to 2,611 s each on 16 vCPUs (Intel Xeon).", "rev-vdW-DF2 relaxation of a slab in our DFT code (96 atoms): 72 s on 16 vCPUs (AMD EPYC).", "rev-vdW-DF2 single point on a slab in our DFT code, with a search for lower electronic states, 3 runs (96 to 98 atoms): 51 to 1,028 s each on 16 vCPUs (AMD EPYC, Intel Xeon).", "r²SCAN+rVV10 single point on a slab in our DFT code, with a search for lower electronic states, 2 runs (96 to 98 atoms): 288 to 514 s each on 16 vCPUs (AMD EPYC, Intel Xeon).", "optB88-vdW single point on a slab in our DFT code, with a search for lower electronic states, 2 runs (96 to 98 atoms): 78 to 94 s each on 16 vCPUs (AMD EPYC).", "RPBE single point on a slab in our DFT code, with a search for lower electronic states, 2 runs (96 to 98 atoms): 81 to 153 s each on 16 vCPUs (AMD EPYC, Intel Xeon).", "searches for saddles and their ends with a learned potential, and not DFT (98 atoms): 8 s on one shared H100.", "rev-vdW-DF2 force constants of an adsorbate by finite differences in our DFT code (98 atoms): 260 s on 16 vCPUs (AMD EPYC)."]}